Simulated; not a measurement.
{"formula": "Hf6Sn2Si", "space_group": "P-62m", "property": "Mössbauer parameters", "of": {"nucleus": "119Sn"}, "method": {"name": "r²SCAN", "program": "dft", "known_error": "In our tests its isomer shifts missed 27 measured ones by 0.12 mm/s on average, and its splittings were typically a quarter off, and too large for tin(II)."}, "notes": ["The parameters are for atoms at rest. Velocities are for the γ ray of 23.87 keV. The splitting has the sign of eQVzz, for the excited level's tabulated quadrupole moment Q of −132 mb (Stone, IAEA, INDC(NDS)-0833, 2021).", "The isomer shift is against CaSnO₃ or SnO₂, from the density at the nucleus by a straight line that is fitted to the measured shifts of 27 sites. How well it ranks similar crystals hasn't been tested.", "Spin–orbit coupling is left out, which can move the gradients at and beside Hf and Sn. In our tests it moved some heavy elements' by next to nothing, and Bi's in Bi₂Se₃ by over half."], "values": {"sites": {"Sn": {"isomer_shift_mm_per_s": 1.62, "quadrupole_splitting_mm_per_s": -0.83, "Vzz_1e21_V_per_m2": 10.0, "asymmetry": 0, "Vzz_axis": "along c"}}}, "structure": {"cell": {"a": 7.559, "c": 3.808}, "sites": [["Hf", "3f", 0.2434, 0, 0], ["Hf", "3g", 0.6095, 0, 0.5], ["Sn", "2c", "1/3", "2/3", 0], ["Si", "1b", 0, 0, 0.5]], "relaxed_in": "r²SCAN", "starting_structure": "a guess, made by putting other elements into another crystal's structure, and relaxing or resizing it with learned potentials"}, "ground_state": {"method": "r²SCAN", "program": "dft", "energy_above_hull_meV_per_atom": 0, "magnetic_order": "none"}, "notes_on_the_results": {"notes": ["By Löwdin's projections, Sn's valence shell holds 1.27 s and 3.18 p electrons, of which the p orbital along the axis of Vzz holds 0.98 electrons, and the two across it 1.10 each on average. These counts move charge from anions to cations, so they compare only between sites with like neighbours, and to about 0.03 electron. In our tests an imbalance of under 0.2 electron followed the gradient poorly. In a few test crystals an s electron was worth about +3.6 mm/s of shift, and a p electron −0.4."]}, "run_times": {"this_property": ["r²SCAN single point with electric field gradients (9 atoms, 2,662 k-points): 28 s on 16 vCPUs (AMD EPYC).", "r²SCAN single point with electric field gradients (9 atoms, 1,377 k-points): 58 s on 4 vCPUs (AMD EPYC).", "r²SCAN single point (9 atoms, 637 k-points): 44 s on 4 vCPUs (AMD EPYC).", "Together these used 14 vCPU-minutes."]}}